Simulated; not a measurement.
{"material": "amorphous MgAl₂O₄", "defect": "O vacancy", "method": "These results are calculated by density functional theory, in the hybrid HSE06 unless a key names another functional. The film is modelled by 6 periodic cells, with no surface, which were chosen from 8 for a low energy and a wide gap. First the learned potential PET-MAD-S 1.6 quenched them from the melt at about 60 K/ps, with springs to keep hot anions from pairing. r²SCAN then aged each by keeping whichever of over 100 local disturbances lowered it, and r²SCAN+rVV10 relaxed it to zero stress. Plain r²SCAN then relaxed its atoms once more. Each site is a random O atom of a cell. The film only relaxes about the defect, and isn't melted or annealed with it. The search can move the defect by a bond or more, and to another place at each charge. Our plane-wave PAW DFT code relaxed each charge at fixed volume and spin, first in r²SCAN (500 eV) from distorted starts and from the neighbouring charges' structures, and then in HSE06 (450 eV) from the best of those, at the k-point (¼, ¼, ¼), with Γ too for the band edges. Spin–orbit coupling and zero-point motion are left out. Charged cells have Kumagai and Oba's correction, and vertical levels that of Gake et al., both in our own code, with the film's dielectric constants from perturbation theory in r²SCAN, at Γ in one to three of its cells. A carrier that is trapped away from the defect gets a point charge of its own, even in a neutral cell. With a distant carrier the correction is rough, and can be off by more than the error stated below.", "known_error": "In our tests, mostly on vacancies, H and main-group guests in oxides and nitrides, a site's thermodynamic level in HSE06 moved by 0.05 eV in VASP at the same structures (root mean square), by 0.2 in a cell four times as large, and by 0.2 with 60% more starts, which moved a mean of six sites by 0.1. Most hardly moved, and a few by 1 eV or more. Those starts moved HSE06's vertical levels by 0.4 eV, and formation energies in both HSE06 and r²SCAN by 0.2, apart from two sites in Si₃N₄. Where we compared them, HSE06's gaps of such cells lay from about 1.5 eV under measured ones (SiO₂ and AlN) to about 1 over (Nb₂O₅), so whether a level near an edge is in a real film's gap isn't settled.", "check_against_measurements": "In HSE06, eleven vertical levels in amorphous oxides were 0.9 eV from measured absorption, photoemission and detrapping energies (root mean square), which misses our bar of 0.6, though an absorption also has the attraction that these leave out. The error in a change was 1.2 eV, against 2.1 for predicting none. HSE06's thermodynamic levels in two silicate glasses failed against redox potentials in melts: under 80% of pairs were in order, and changes were worse than predicting none. A melt compensates each charge and these cells don't, and the errors follow the defect's charge, by about 1 eV for each unit.", "definitions": "A level is the Fermi level at which two relaxed charges are equal in energy, whatever barrier lies between them. A vertical level keeps the atoms of its first charge, and has no attraction between electron and hole. Each method's edges are its own highest filled and lowest empty levels of the same cell with nothing added. They can be tail states, and they and the film's own traps can lie on the miscoordinated atoms that a fast quench leaves. U is the level at which a charge gains an electron less that at which it loses one. It is given only at sites where every carrier is on or beside the defect, so its mean needn't be the difference of the mean levels. A carrier counts as spread if under about half of it lies in a sphere of 15 atoms' volume. So small a cell can't hold a shallow, hydrogen-like state. A state with no unpaired electron is spin-restricted. Each method has its own state of each charge, which is the lowest that it found, except that one with a spread carrier has to be 0.7 eV lower to count, and one with a carrier trapped elsewhere 0.5 eV. Charges that weren't tried can be lower, as the film itself can trap further carriers. A bond is any contact within 0.45 Å of the covalent radii's sum that no third atom bridges at over 80°. But two cations, or two anions, that have two N or O neighbours in common count as bonded only if they share a filled orbital near the gap. Formation energies have the Fermi level at the method's own valence edge, and exchange atoms with O₂ molecules. They leave out what the glass itself gained, where undoing the defect shows a gain. That as first relaxed is of the vacancy where it was made, with no search. An atom's spin or share is that in its Voronoi cell. Where a state lists contacts between the film's cations, two that have an N or O neighbour in common appear only if they share a filled orbital near the gap. A real bond can be missing from that list.", "charges_tried": ["+2", "+1", "0", "−1", "−2"], "site": "6 of 6", "place_angstrom": [4.53, 8.32, 0.25], "bonds_of_the_O_that_was_there_in_r2scan": "Al at 1.69, Mg at 1.90, Mg at 1.90 Å", "the_host_cells_atoms_by_number_of_bonds_in_r2scan": {"Al": {"4": 23, "5": 6, "6": 1}, "Mg": {"4": 3, "5": 10, "6": 2}, "O": {"2": 1, "3": 36, "4": 23}}, "structure_before_relaxing_made_from_the_r2scan_host": {"lattice_angstrom": [[10.777, 0.455, 0.009], [0.46, 10.719, 0.26], [0.009, 0.255, 10.437]], "positions_angstrom": {"Al1": [5.58, 5.84, 9.17], "Al2": [3.42, 5.68, 2.55], "Al3": [3.19, 7.6, 10.4], "Al4": [10.91, 7.43, 4.45], "Al5": [8.45, 6.9, 9.33], "Al6": [9.54, 1.16, 0.2], "Al7": [2.92, 4.73, 9.94], "Al8": [7.82, 10.44, 2.09], "Al9": [3.44, 0.63, 5.79], "Al10": [1.06, 5.34, 6.93], "Al11": [5.1, 0.59, 8.4], "Al12": [5.46, 10.96, 3.28], "Al13": [1.21, 2.28, 7.05], "Al14": [6.69, 5.85, 2.71], "Al15": [5.14, 2.85, 4.36], "Al16": [1.05, 9.65, 5.52], "Al17": [4.01, 3.77, 7.15], "Al18": [10.53, 1.83, 4.26], "Al19": [8.96, 7.82, 1.98], "Al20": [1.14, 8.8, 1.33], "Al21": [8.56, 9.92, 9.48], "Al22": [2.88, 5.2, 4.97], "Al23": [10.39, 8.37, 7.39], "Al24": [2.62, 1.91, 9.52], "Al25": [9.21, 4.4, 7.42], "Al26": [1.63, 0.43, 1.91], "Al27": [6.62, 8.29, 3.85], "Al28": [11.25, 3.87, 10.9], "Al29": [7.09, 1.99, 6.51], "Al30": [5.28, 3.91, 1.31], "Mg31": [6.42, 8.4, 0.44], "Mg32": [6.76, 9.64, 7.0], "Mg33": [8.61, 10.13, 4.85], "Mg34": [3.24, 8.6, 4.04], "Mg35": [9.54, 4.7, 3.35], "Mg36": [6.44, 4.97, 5.8], "Mg37": [7.59, 2.41, 3.0], "Mg38": [1.14, 10.15, 9.04], "Mg39": [9.51, 1.0, 7.07], "Mg40": [8.37, 6.99, 5.31], "Mg41": [8.75, 4.52, 0.59], "Mg42": [4.3, 10.02, 1.06], "Mg43": [0.45, 5.89, 0.9], "Mg44": [6.89, 3.56, 8.7], "Mg45": [2.75, 2.63, 2.42], "O46": [10.46, 10.87, 4.7], "O47": [2.54, 9.39, 2.22], "O48": [1.3, 1.29, 8.51], "O49": [1.77, 8.66, 10.11], "O50": [1.33, 8.23, 4.53], "O51": [3.48, 6.61, 4.06], "O52": [3.31, 3.4, 8.81], "O53": [2.79, 4.26, 3.44], "O54": [5.02, 10.57, 7.17], "O55": [6.17, 4.46, 10.26], "O56": [7.74, 4.51, 2.29], "O57": [11.22, 9.96, 7.28], "O58": [10.61, 4.61, 1.73], "O59": [6.79, 0.56, 3.42], "O60": [9.0, 8.45, 8.53], "O61": [0.23, 3.79, 7.29], "O62": [2.77, 5.04, 6.8], "O63": [7.05, 7.43, 2.1], "O64": [9.5, 6.68, 3.57], "O65": [8.37, 9.09, 3.19], "O66": [1.2, 4.74, 10.0], "O67": [2.71, 10.2, 5.5], "O68": [9.26, 2.89, 3.88], "O69": [8.2, 11.1, 6.63], "O70": [6.72, 2.97, 5.14], "O71": [2.91, 2.23, 6.52], "O72": [7.25, 8.64, 5.49], "O73": [3.59, 3.76, 0.94], "O74": [3.87, 0.73, 9.61], "O75": [3.85, 6.18, 9.47], "O76": [6.9, 10.19, 9.01], "O77": [8.41, 9.19, 0.7], "O78": [9.37, 0.44, 9.09], "O79": [1.0, 5.57, 5.15], "O80": [8.39, 5.31, 6.21], "O81": [0.62, 10.52, 1.11], "O82": [8.37, 2.8, 7.48], "O83": [9.88, 8.12, 5.76], "O84": [5.13, 9.24, 3.8], "O85": [0.14, 1.45, 6.0], "O86": [4.4, 1.28, 4.47], "O87": [6.14, 10.24, 1.61], "O88": [1.12, 1.51, 3.17], "O89": [9.79, 3.11, 10.33], "O90": [4.51, 4.16, 5.38], "O91": [5.55, 2.85, 2.65], "O92": [8.17, 1.18, 1.26], "O93": [6.62, 6.41, 4.37], "O94": [2.45, 6.37, 1.26], "O95": [9.14, 6.56, 0.51], "O96": [6.7, 7.16, 9.39], "O97": [1.72, 1.91, 0.62], "O98": [0.48, 6.57, 7.94], "O99": [3.46, 0.77, 2.1], "O100": [5.12, 5.5, 2.06], "O101": [5.79, 2.13, 7.78], "O102": [8.58, 5.16, 8.91], "O103": [5.59, 4.83, 7.69], "O104": [10.78, 8.09, 1.86]}}, "gap_in_hse06_ev": 5.0, "gap_in_r2scan_ev": 3.91, "levels": [{"charges": "+2/+1", "above_valence_edge_in_hse06_ev": 3.66, "below_conduction_edge_in_hse06_ev": 1.35, "above_valence_edge_in_r2scan_ev": 2.75}, {"charges": "+1/0", "above_valence_edge_in_hse06_ev": 2.9, "below_conduction_edge_in_hse06_ev": 2.11, "above_valence_edge_in_r2scan_ev": 2.17}, {"charges": "0/−1", "above_valence_edge_in_hse06_ev": 5.16, "below_conduction_edge_in_hse06_ev": -0.16, "above_valence_edge_in_r2scan_ev": 4.23, "notes_on_hse06": ["Here it lies above the conduction edge, so charge −1 is at best metastable.", "Here a carrier lies mainly on the film's atoms beyond the defect's first neighbours at charge −1, in a trap that the film has anyway or that the defect made, or the defect has moved."]}, {"charges": "−1/−2", "above_valence_edge_in_hse06_ev": 5.37, "below_conduction_edge_in_hse06_ev": -0.36, "above_valence_edge_in_r2scan_ev": 4.56, "notes_on_hse06": ["Here it lies above the conduction edge, so charge −2 is at best metastable.", "Here a carrier lies mainly on the film's atoms beyond the defect's first neighbours at charge −1 and −2, in a trap that the film has anyway or that the defect made, or the defect has moved."]}, {"charges": "+2/0", "above_valence_edge_in_hse06_ev": 3.28, "below_conduction_edge_in_hse06_ev": 1.73, "above_valence_edge_in_r2scan_ev": 2.46}], "vertical_levels": [{"from_charge": "+1", "to_charge": "+2", "above_valence_edge_in_hse06_ev": 1.94, "below_conduction_edge_in_hse06_ev": 3.06}, {"from_charge": "+1", "to_charge": "0", "above_valence_edge_in_hse06_ev": 5.02, "below_conduction_edge_in_hse06_ev": -0.02, "notes_on_hse06": ["Here it lies within the conduction band."]}, {"from_charge": "0", "to_charge": "+1", "above_valence_edge_in_hse06_ev": 1.31, "below_conduction_edge_in_hse06_ev": 3.69}], "u_by_charge_in_hse06_ev": {"+1": -0.76}, "neutral_formation_energy_as_first_relaxed_in_hse06_ev": 5.98, "neutral_formation_energy_as_first_relaxed_in_r2scan_ev": 6.27, "states_in_hse06": [{"charge": "+2", "unpaired_electrons": 0, "lowest_of_the_charges_tried_at_fermi_levels": "below 3.28 eV", "formation_energy_in_hse06_ev": -0.58, "formation_energy_in_r2scan_ev": 1.35, "correction_included_in_hse06_ev": 0.75, "O_atoms_that_moved_over_1.2_angstrom_and_may_have_moved_the_defect": 3, "unpaired_electrons_tried_in_either_method": [0], "starts": {"HSE06": 1, "r²SCAN": 10}, "largest_force_ev_per_angstrom": 0.008, "relaxed_positions_of_atoms_that_moved_over_0.15_angstrom": {"Al1": [5.5, 5.93, 9.08], "Al2": [3.28, 5.58, 2.25], "Al3": [2.7, 7.6, 9.94], "Al4": [11.42, 7.29, 3.91], "Al5": [8.37, 6.91, 9.47], "Al6": [9.71, 1.12, 0.37], "Al7": [2.92, 4.81, 9.8], "Al10": [0.85, 5.25, 6.56], "Al11": [5.24, 0.72, 8.28], "Al12": [5.39, 10.76, 3.36], "Al14": [6.66, 5.85, 2.86], "Al16": [1.0, 9.62, 5.68], "Al17": [3.91, 3.87, 7.02], "Al19": [9.06, 7.81, 2.18], "Al20": [1.57, 8.57, 1.52], "Al22": [2.77, 4.98, 4.73], "Al23": [10.71, 8.36, 8.02], "Al24": [2.68, 1.99, 9.41], "Al26": [1.67, 0.24, 2.2], "Al27": [6.85, 8.21, 4.08], "Al28": [11.39, 3.96, 10.99], "Al29": [7.15, 2.12, 6.42], "Al30": [5.45, 4.16, 1.34], "Mg31": [6.63, 8.27, 0.69], "Mg32": [6.93, 9.71, 6.99], "Mg33": [8.64, 10.32, 4.8], "Mg34": [3.27, 8.48, 4.38], "Mg35": [10.14, 4.72, 3.62], "Mg38": [1.24, 10.16, 9.34], "Mg39": [9.5, 1.0, 7.23], "Mg40": [8.87, 6.96, 5.62], "Mg41": [8.85, 4.51, 0.76], "Mg42": [4.33, 10.2, 0.79], "Mg43": [0.38, 6.0, 0.72], "Mg45": [3.13, 2.57, 2.14], "O47": [2.42, 9.27, 2.83], "O49": [2.89, 9.26, 10.47], "O50": [1.11, 8.0, 5.08], "O51": [2.81, 6.55, 3.78], "O52": [3.31, 3.51, 8.7], "O53": [2.77, 4.13, 3.21], "O55": [5.99, 4.56, 10.12], "O56": [7.31, 4.39, 2.08], "O58": [10.68, 4.77, 1.75], "O59": [6.67, 0.59, 3.31], "O60": [9.05, 8.43, 8.71], "O62": [2.59, 5.09, 6.58], "O63": [7.22, 7.36, 2.28], "O64": [9.62, 6.77, 3.73], "O67": [2.71, 10.09, 5.65], "O69": [8.24, 11.23, 6.53], "O70": [6.68, 3.01, 4.99], "O72": [7.72, 8.59, 5.65], "O73": [3.64, 4.25, 0.9], "O74": [4.05, 0.95, 9.51], "O75": [3.76, 6.37, 9.28], "O76": [7.03, 10.34, 8.97], "O78": [9.45, 0.44, 9.23], "O79": [0.83, 5.15, 4.77], "O81": [0.88, 10.37, 1.1], "O83": [10.53, 6.96, 7.04], "O84": [5.29, 9.1, 4.09], "O87": [6.06, 9.94, 1.6], "O89": [9.94, 3.08, 10.54], "O90": [4.41, 4.14, 5.26], "O91": [5.22, 2.86, 2.53], "O92": [8.27, 1.09, 1.35], "O94": [2.36, 6.72, 1.13], "O96": [6.6, 7.25, 9.54], "O97": [1.97, 2.13, 0.54], "O98": [1.03, 7.84, 9.4], "O99": [3.45, 0.57, 2.07], "O100": [5.07, 5.74, 2.17], "O101": [5.79, 2.25, 7.6], "O103": [5.5, 4.96, 7.57], "O104": [10.99, 8.02, 2.14]}}, {"charge": "+1", "unpaired_electrons": 1, "carriers": "on or beside the defect", "formation_energy_in_hse06_ev": 3.08, "formation_energy_in_r2scan_ev": 4.1, "correction_included_in_hse06_ev": 0.14, "O_atoms_that_moved_over_1.2_angstrom_and_may_have_moved_the_defect": 2, "atoms_with_most_spin": [{"atom": "Mg31", "spin": 0.24, "from_where_the_vacancy_was_made_angstrom": 1.9, "bonds": "O at 1.98, O at 2.05, O at 2.08, O at 2.18 Å"}, {"atom": "Mg42", "spin": 0.2, "from_where_the_vacancy_was_made_angstrom": 1.8, "bonds": "O at 1.97, O at 1.99, O at 2.00, O at 2.19 Å"}, {"atom": "Al3", "spin": 0.17, "from_where_the_vacancy_was_made_angstrom": 2.2, "bonds": "O at 1.77, O at 1.80, O at 1.81, O at 1.82 Å"}], "unpaired_electrons_tried_in_either_method": [1], "starts": {"HSE06": 1, "r²SCAN": 21}, "largest_force_ev_per_angstrom": 0.031, "relaxed_positions_of_atoms_that_moved_over_0.15_angstrom": {"Al1": [5.5, 5.92, 9.06], "Al2": [3.37, 5.57, 2.25], "Al3": [2.74, 7.61, 10.02], "Al4": [11.24, 7.32, 3.83], "Al10": [0.82, 5.27, 6.43], "Al12": [5.4, 10.78, 3.31], "Al17": [3.88, 3.85, 7.02], "Al20": [1.29, 8.86, 1.54], "Al22": [2.84, 5.04, 4.69], "Al23": [10.76, 8.27, 7.98], "Al26": [1.66, 0.43, 2.15], "Al27": [6.82, 8.23, 4.0], "Al30": [5.51, 4.1, 1.3], "Mg31": [6.42, 8.29, 0.58], "Mg33": [8.61, 10.32, 4.76], "Mg34": [3.28, 8.5, 4.25], "Mg35": [10.12, 4.69, 3.56], "Mg40": [8.75, 6.93, 5.55], "Mg42": [4.22, 10.02, 0.83], "Mg43": [0.44, 5.97, 0.6], "Mg44": [6.76, 3.59, 8.62], "Mg45": [3.22, 2.59, 2.12], "O47": [2.39, 9.39, 2.74], "O49": [2.42, 9.32, 10.5], "O50": [1.12, 8.0, 4.92], "O51": [3.11, 6.55, 3.79], "O53": [2.84, 4.13, 3.2], "O55": [6.09, 4.56, 10.1], "O56": [7.38, 4.39, 2.06], "O58": [10.66, 4.75, 1.72], "O60": [9.1, 8.42, 8.67], "O62": [2.56, 5.07, 6.52], "O67": [2.71, 10.08, 5.62], "O72": [7.68, 8.6, 5.59], "O73": [3.72, 4.08, 0.85], "O74": [3.96, 0.85, 9.53], "O75": [3.76, 6.32, 9.26], "O76": [7.02, 10.3, 8.93], "O79": [0.85, 5.23, 4.63], "O81": [0.65, 10.54, 1.3], "O83": [10.48, 6.98, 6.86], "O84": [5.27, 9.12, 4.04], "O87": [6.05, 10.02, 1.62], "O89": [9.88, 3.1, 10.5], "O91": [5.32, 2.84, 2.54], "O94": [2.39, 6.48, 1.07], "O97": [1.89, 1.99, 0.63], "O98": [1.08, 7.52, 9.29], "O99": [3.47, 0.61, 2.05], "O100": [5.13, 5.67, 2.09], "O103": [5.48, 4.92, 7.56], "O104": [10.95, 8.05, 2.08]}}, {"charge": "0", "unpaired_electrons": 0, "carriers": "on or beside the defect", "lowest_of_the_charges_tried_at_fermi_levels": "above 3.28 eV", "formation_energy_in_hse06_ev": 5.98, "formation_energy_in_r2scan_ev": 6.27, "shortest_new_or_shortened_unbridged_contacts_between_the_films_cations": ["Al3–Mg42 at 2.84 Å"], "unpaired_electrons_tried_in_either_method": [0, 2], "starts": {"HSE06": 1, "r²SCAN": 31}, "largest_force_ev_per_angstrom": 0.034, "relaxed_positions_of_atoms_that_moved_over_0.15_angstrom": {"Al3": [3.39, 7.72, 10.5]}}, {"charge": "−1", "unpaired_electrons": 1, "carriers": "some trapped elsewhere in the film", "formation_energy_in_hse06_ev": 11.14, "formation_energy_in_r2scan_ev": 10.51, "correction_included_in_hse06_ev": 0.24, "shortest_new_or_shortened_unbridged_contacts_between_the_films_cations": ["Al3–Mg42 at 2.84 Å"], "atoms_with_most_spin": [{"atom": "Mg44", "spin": 0.36, "from_where_the_vacancy_was_made_angstrom": 6.0, "bonds": "O at 1.97, O at 2.07, O at 2.15, O at 2.22 Å"}], "unpaired_electrons_tried_in_either_method": [1], "starts": {"HSE06": 3, "r²SCAN": 21}, "largest_force_ev_per_angstrom": 0.017, "relaxed_positions_of_atoms_that_moved_over_0.15_angstrom": {"Al3": [3.42, 7.7, 10.5], "Mg44": [6.68, 3.24, 8.87], "O49": [1.92, 8.72, 10.11], "O92": [8.27, 1.11, 1.36], "O101": [5.56, 2.19, 7.48], "O102": [8.7, 5.28, 8.94]}}, {"charge": "−2", "unpaired_electrons": 0, "carriers": "some trapped elsewhere in the film", "formation_energy_in_hse06_ev": 16.51, "formation_energy_in_r2scan_ev": 15.06, "correction_included_in_hse06_ev": 0.88, "shortest_new_or_shortened_unbridged_contacts_between_the_films_cations": ["Al11–Mg44 at 2.71 Å", "Al3–Mg42 at 2.83 Å"], "trapped_pairs": [{"what": "a pair of electrons", "mainly_on": [{"atom": "Mg44", "share": 0.29, "from_where_the_vacancy_was_made_angstrom": 5.8, "bonds": "O at 2.00, O at 2.12, O at 2.26, Al at 2.71 Å"}, {"atom": "Al11", "share": 0.23, "from_where_the_vacancy_was_made_angstrom": 3.5, "bonds": "O at 1.80, O at 1.85, O at 1.85, O at 2.18, Mg at 2.71 Å"}]}], "other_minima": [{"uncorrected_energy_over_this_in_hse06_ev": 0.65, "unpaired_electrons": 0, "carriers": "on or beside the defect"}], "unpaired_electrons_tried_in_either_method": [0], "starts": {"HSE06": 2, "r²SCAN": 19}, "largest_force_ev_per_angstrom": 0.007, "relaxed_positions_of_atoms_that_moved_over_0.15_angstrom": {"Al3": [3.42, 7.68, 10.49], "Al11": [5.21, 0.62, 8.58], "Al17": [4.11, 3.66, 7.11], "Al29": [7.02, 2.09, 6.42], "Mg44": [6.6, 2.92, 8.99], "O70": [6.79, 3.02, 4.97], "O74": [3.71, 0.55, 9.58], "O76": [6.8, 9.88, 8.96], "O92": [8.29, 1.12, 1.41], "O98": [0.64, 6.62, 7.92], "O101": [5.49, 2.35, 7.28], "O102": [8.79, 5.29, 8.96]}}]}